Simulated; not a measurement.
{"formula": "Y7PtS5", "space_group": "Cmcm", "property": "electric field gradients and quadrupole couplings", "method": {"name": "r²SCAN", "program": "dft", "known_error": "In our tests on 74 crystals, 83 quadrupole couplings of various elements lay typically 10% from the measured ones, and within 25% four times in five, though small ones can be far off."}, "notes": ["The gradients are for atoms at rest. Vzz is the tensor's principal value of largest size. A coupling is the size of eQVzz/h, for the isotope's tabulated quadrupole moment Q (Stone, IAEA, INDC(NDS)-0833, 2021). A site's number counts its element's sites in the structure's order.", "Spin–orbit coupling is left out, which can move the gradients at and beside Pt. In our tests it moved some heavy elements' by next to nothing, and Bi's in Bi₂Se₃ by over half."], "caution": "Some of these results are doubtful; see the notes after them.", "values": {"sites": {"Y1": {"Vzz_1e21_V_per_m2": 1.67, "asymmetry": 0.22}, "Y2": {"Vzz_1e21_V_per_m2": 1.1, "asymmetry": 0.27}, "Y3": {"Vzz_1e21_V_per_m2": 4.03, "asymmetry": 0.61}, "Y4": {"Vzz_1e21_V_per_m2": -1.09, "asymmetry": 0.26}, "Pt": {"Vzz_1e21_V_per_m2": null}, "S1": {"Vzz_1e21_V_per_m2": 1.28, "asymmetry": 0.27, "Vzz_axis": "towards a neighbouring Y", "isotope": "33S", "quadrupole_coupling_size_MHz": 2.15, "highest_NQR_line_MHz": 1.09}, "S2": {"Vzz_1e21_V_per_m2": 0.33, "asymmetry": 0.18, "Vzz_axis": "at 51° to its shortest bond (to Y)", "isotope": "33S", "quadrupole_coupling_size_MHz": 0.556, "highest_NQR_line_MHz": 0.28}, "S3": {"Vzz_1e21_V_per_m2": -0.54, "asymmetry": 0.5, "Vzz_axis": "at 43° to its shortest bond (to Y)", "isotope": "33S", "quadrupole_coupling_size_MHz": 0.911, "highest_NQR_line_MHz": 0.474}}}, "structure": {"cell": {"a": 3.859, "b": 12.902, "c": 23.539}, "sites": [["Y", "4c", 0, 0.4638, 0.25], ["Y", "8f", 0, 0.0903, 0.6106], ["Y", "8f", 0, 0.1925, 0.1782], ["Y", "8f", 0, 0.3622, 0.5365], ["Pt", "4c", 0, 0.8011, 0.25], ["S", "4a", 0, 0, 0], ["S", "8f", 0, 0.2753, 0.0707], ["S", "8f", 0, 0.4503, 0.641]], "relaxed_in": "r²SCAN", "starting_structure": "a calculated one from the Alexandria database"}, "ground_state": {"method": "r²SCAN", "program": "dft", "energy_above_hull_meV_per_atom": 2, "magnetic_order": "none"}, "notes_on_the_results": {"notes": ["In 10²¹ V/m², Vzz comes out as −27.4 (asymmetry 0.73) at Pt. That isn't given as a value, since it's what is left of large parts that cancel, on which our codes have disagreed.", "At S1, a coarser mesh of k-points changes the gradient by 7%.", "At S2, a coarser mesh of k-points changes the gradient by 14%.", "By Löwdin's projections, S1's p orbital along the axis of Vzz holds 1.58 electrons, and the two across it 1.58 each on average; S2's p orbital along the axis of Vzz holds 1.57 electrons, and the two across it 1.58 each on average; S3's p orbital along the axis of Vzz holds 1.58 electrons, and the two across it 1.57 each on average. These counts move charge from anions to cations, so they compare only between sites with like neighbours, and to about 0.03 electron. In our tests an imbalance of under 0.2 electron followed the gradient poorly.", "At Y1, Y2, Y3 and Y4, a coarser mesh of k-points may change the gradient by up to a quarter, or by 0.04 × 10²¹ V/m² where it is small."]}, "run_times": {"this_property": ["r²SCAN single point with electric field gradients, 2 runs (26 atoms): 16 s (96 k-points) and 25 s (216 k-points) on 16 vCPUs (AMD EPYC).", "r²SCAN single point (26 atoms, 216 k-points): 24 s on 16 vCPUs (AMD EPYC).", "Together these used 17 vCPU-minutes."]}}